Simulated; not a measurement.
{"formula": "Sr2MnO3Cl", "space_group": "P4/nmm", "property": "plasma frequency and Fermi velocity", "method": {"name": "r²SCAN+U (U = 1.7 eV on Mn)", "program": "The DFT code and BoltzTraP2 26.3.1", "known_error": "In our tests on 28 metals, its plasma frequencies missed the measured ones by 13% in the median and were mostly too high, most of all in the magnets Fe and FeSn, at 1.7 and 2.6 times the measured."}, "notes": ["BoltzTraP2 interpolated the bands from 255 irreducible k-points. The sums over the Fermi surface are at 300 K, without spin–orbit coupling. The plasma frequency is Drude's, unscreened. All electrons are taken to have one mean free path λ, which isn't calculated. Correlations that make electrons heavier are left out.", "These figures depend on the U, and this method can leave a real Mott insulator metallic.", "These are the figures of the magnetic order that is given, and can change much with that order.", "The remaining notes are on the crystal's structure and ground state.", "r²SCAN+U can choose the wrong magnetic order, or give one to a crystal that really has none."], "caution": "Some of these results are doubtful; see the notes after them.", "values": {"plasma_frequency_eV": 1.05, "rms_fermi_velocity_1e5_m_per_s": 2.19, "resistivity_times_mean_free_path_1e-16_ohm_m2": 122, "lowest_plasma_frequency_eV": 0.13, "highest_plasma_frequency_eV": 1.29, "resistivity_times_mean_free_path_along_best_axis_1e-16_ohm_m2": 82.9, "resistivity_times_mean_free_path_along_worst_axis_1e-16_ohm_m2": null, "spin_polarisation_of_current_percent": 100}, "structure": {"origin_choice": 2, "cell": {"a": 3.874, "c": 14.71}, "sites": [["Sr", "2c", 0.25, 0.25, 0.0913], ["Sr", "2c", 0.25, 0.25, 0.3415], ["Mn", "2c", 0.25, 0.25, 0.79], ["O", "2c", 0.25, 0.25, 0.9256], ["O", "4f", 0.75, 0.25, 0.2297], ["Cl", "2c", 0.25, 0.25, 0.5767]], "relaxed_in": "r²SCAN+U (U = 1.7 eV on Mn)", "starting_structure": "a measured one from the Crystallography Open Database"}, "ground_state": {"method": "r²SCAN+U", "program": "dft", "energy_above_hull_meV_per_atom": 3, "magnetic_order": "ferromagnetic", "kind_of_order_is_decided_in_this_method": false}, "notes_on_the_results": {"notes": ["The plasma frequency is 1.29 eV in the ab plane and 0.13 along c, with a root mean square of 1.05.", "The resistivity times λ is 82.9 × 10⁻¹⁶ Ω m² in the ab plane and 2600 along c, with a harmonic mean of 122. A product of over 999 isn't given as a value, since it is only rough, and the k-mesh's noise can make it far too low.", "The mean plasma frequency is 1.05 eV for the majority spin and 0.00 eV for the minority spin, which add in squares. In these sums the two spins have 0.14 and 0.00 states per eV and atom. With one relaxation time, the current's spin polarisation is 100%, in favour of the majority spin.", "A plasma frequency under 0.2 eV may be mostly the k-mesh's noise.", "In this method it has few carriers, whose number rests on a slight overlap of the bands, so these figures are only rough.", "The remaining notes are on the crystal's structure and ground state.", "The magnetic order is undecided, since the lowest states are too close to rank with confidence.", "The Mn ions lie on a symmetry axis and, by a rough count from the net moment, may have their d level partly filled, and no run started from a Jahn–Teller distortion that alternates from ion to ion. So r²SCAN+U could have missed a gap that needs such a distortion, or an order of the orbitals or charges.", "The crystal comes out as a metal with its U, which suits insulators: a U favours moments, and an order of charges or orbitals that would open a gap can be missed."]}, "run_times": {"this_property": ["r²SCAN+U single point with band energies, 5 runs (14 atoms, 800 k-points, spin-polarised): from 26 s (bands at 45 k-points) to 85 s (bands at 320 k-points) on 16 vCPUs (AMD EPYC), summing to 4.1 min.", "BoltzTraP2, band interpolation and Boltzmann transport, 3 runs (14 atoms, 4 bands): from 3 s (45 irreducible k-points) to 3 s (255 irreducible k-points) on 4 vCPUs (AMD EPYC), summing to 9 s.", "Together these used 66 vCPU-minutes."]}}